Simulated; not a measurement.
{"formula": "SrAgGe", "space_group": "P-6m2", "property": "orbital make-up of the electronic states", "method": {"name": "r²SCAN, with Löwdin's projections of the states", "program": "our DFT code", "known_error": "In our tests on 61 crystals, our DFT code and VASP agreed within 0.05 eV on a centre and 1 point on a share nine times in ten, but another choice of orbitals often changes a share by 10 to 60% of itself, and typically moves a centre by 0.1 eV, or by 0.3 for an early metal's d and 0.7 for a metal's p."}, "notes": ["Our DFT code projects the states on free atoms' orbitals, made orthogonal by Löwdin's method, and our own script averages over energy, so counts and shares are approximate.", "A shell's centre is the mean energy of the middle 80% of its filled states, over all its element's atoms, and its marks are the means around their 10% and 90% points. Its count includes its share of the bonds, so a formally empty shell has one too.", "Energies are from the Fermi level, and states are counted down to −12 eV, or −17 for Ge 4s and Ge 4p. A shell may have gaps between its marks, so its centre is a mean and needn't be a level. Weight in a distant band can pull a mark far out, and the centre too.", "Densities of states are of both spins, and are converged to about 5%, except beside narrow peaks and in dips. Those at the Fermi level are averaged over about 0.1 eV, so beside a steep edge they take in its tail.", "The rest of the states lies in shells that aren't named, such as most elements' outer s, or in no orbital, as between the atoms. Most metals' empty p shells aren't projected on, so their neighbours' counts and shares take in part of that weight.", "The empty d shell of Sr is projected on for the shares, and not for the counts.", "The d shell of Sr is wide enough to take in part of the neighbours' states, so its weight at the Fermi level can be too high."], "caution": "The crystal's structure or ground state is in some doubt; see the notes after the results.", "values": {"filled_shells": {"Ag 4d": {"electrons_per_atom": 9.8, "centre_eV": -5.01, "lower_mark_eV": -5.3, "upper_mark_eV": -4.4}, "Ge 4s": {"electrons_per_atom": 1.7, "centre_eV": -8.18, "lower_mark_eV": -8.9, "upper_mark_eV": -3.7}, "Ge 4p": {"electrons_per_atom": 3.7, "centre_eV": -1.76, "lower_mark_eV": -4.7, "upper_mark_eV": -0.4}}, "states_at_the_fermi_level_per_eV_per_atom": 0.36, "mean_states_per_eV_per_atom_in_ranges_from_the_fermi_level": {"−1.5 to 0 eV": 0.57, "−0.3 to 0 eV": 0.39, "0 to 0.3 eV": 0.32, "0 to 1.5 eV": 0.36}, "shares_at_the_fermi_level_percent": {"Ge 4p": 61, "Sr 4d": 26, "Ag 4d": 7, "Ge 4s": 1, "the rest": 6}, "states_at_the_fermi_level_per_eV_per_atom_of_its_element": {"Sr 4d": 0.28, "Ag 4d": 0.072, "Ge 4s": 0.012, "Ge 4p": 0.66}}, "structure": {"cell": {"a": 4.639, "c": 4}, "sites": [["Sr", "1a", 0, 0, 0], ["Ag", "1d", "1/3", "2/3", 0.5], ["Ge", "1f", "2/3", "1/3", 0.5]], "relaxed_in": "r²SCAN", "starting_structure": "a calculated one from the Alexandria database"}, "ground_state": {"method": "r²SCAN", "program": "our DFT code", "energy_above_hull_meV_per_atom": 31, "magnetic_order": "none"}, "notes_on_the_results": {"notes": ["Within 1.5 eV of the Fermi level the density of states, per eV and atom and averaged over about 0.1 eV, is highest (0.75) at −1.25 eV. It stays above half of that from −1.78 to −0.08 eV, which reaches beyond those 1.5 eV. Within 1.5 eV of the Fermi level it is lowest (0.25) at +0.45 eV.", "The remaining notes are on the crystal's structure and ground state.", "Another structure of this formula, one built by analogy with a form of EuAuGe, in space group Imm2, lies 27 meV per atom below the crystal."]}, "run_times": {"this_property": ["Our DFT code, r²SCAN single point with density of states, 2 runs (3 atoms, 9×9×9 k-mesh, 4,352-point k-mesh for the density of states): 25 to 26 s each on 4 vCPUs (AMD EPYC).", "Of these, the runs added for the analysis of the shells (methods run: r²SCAN) used 1.7 vCPU-minutes.", "Of these, the runs added for the analysis of the Fermi level (methods run: r²SCAN) used 1.7 vCPU-minutes.", "A calculation may also rest on runs that weren't added for it."]}}